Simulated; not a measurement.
{"what": "The passage of one Ag atom through monolayer 1T-PtS₂ with two S vacancies, one in each face and as close as they can be.", "series": ["Metals through monolayer 1T-PtS₂ with two S vacancies, one in each face and as close as they can be (the metal changes)", "Ag through openings in monolayer 1T-PtS₂ (the opening changes)", "Ag through sheets with two chalcogen vacancies, one in each face and as close as they can be (the sheet changes)"], "method": "Plane-wave PAW DFT in our DFT code, with a smooth cutoff about 570 eV, Gaussian smearing of 0.01 eV, a dipole correction and a search for lower electronic states at each minimum and top. Structures, and every value that names no other method, are from r²SCAN+rVV10 on Γ alone, at its own lattice constant. The values of HSE06+rVV10, rev-vdW-DF2, RPBE are single points at those structures, and not their own minima or saddles. HSE06's rVV10 has our DFT code's own fitted damping. RPBE has no dispersion. Each value under energies includes the change that r²SCAN+rVV10 gave on a Γ-centred 3×3 k-mesh. The periodic cell is neutral, with one guest, and the sheet free-standing, with no substrate, metal film or field. Energies are static, with no zero-point or thermal terms, and with collinear spin and no spin–orbit coupling.", "search": "The learned potential PET-MAD-S 1.6 proposed the structures: it dropped the atom on up to ten spots of each face (or of one, where they're alike) and put it at 16 random places in the sheet, all within 3.3 Å of the defect's middle, and relaxed 14 ways through, of which 3 had their minima relaxed in DFT. The minima and tops given here were then relaxed in r²SCAN+rVV10, with every atom free and the cell fixed, the tops by a climbing elastic band. The atom was also dropped into the widest channel in r²SCAN+rVV10 itself. The path is the lowest over all those hops, which may be joined through copies by symmetry. Hops that looked far lower than the highest weren't climbed. No path was tried on which the atom stays behind in place of one of the sheet's, so a lower route may exist.", "lab_check": "The barriers are unchecked, as we found no measured one for a metal's passage through a known opening. Against related measurements, mostly on supported sheets or bulk crystals, r²SCAN+rVV10 missed two of our marks. Taking a top under the free atom's energy plus 0.3 eV as passable, it gave 4 of 5 reported outcomes (3 of them inferred with DFT's help), but not the only one that was blocked, Au at bilayer silica. For K on graphene it gave a binding 46% (0.46 eV) stronger, and a height just over 7% lower, than those on graphite, against marks of 25% and 7%. It met our marks on 6 bond lengths in graphene's holes (1.2% off on average; 4 are EXAFS fits of N-doped carbon powders) and on adatoms' sites and magnetism (5 of 6 right, but not Co's site).", "known_errors": "The search can miss a lower path or minimum. A second one, with other random starts and twice the effort, moved 5 of 58 random cases' barriers by over 0.1 eV: one down by 0.4 eV (53%), and four up by 8 to 14%. Another learned potential led DFT to a barrier over 0.1 eV lower in 2 of 27 (by 4 to 5%), and to such a deeper minimum in 1 of 28 (by 7% of its binding). Cells about twice as large moved 10 barriers by 0.05 eV on average (1.5% of their mean, but 45% of the smallest), and their binding energies by up to 7%, though the cases that depend most on the k-mesh weren't among them. In 4 cases VASP, on the same structures, differed by up to 0.02 eV in the barrier (at most 8%) and up to 0.13 eV in the binding energy (29% of that one).", "definitions": "A minimum counts if the guest has pulled none of the sheet's atoms from its place and lies within 4.1 Å of the defect's axis, or else only where no other was found. A landing is the lowest such one that an atom dropped from that side relaxed into, which can lie within the sheet, or at which the proposed paths stopped at over 1.8 Å from the middle on that side, if the way from there has the same top. A barrier is the path's top over that landing, so it leaves out the energy to get away again afterwards. The binding energy is the free atom's and the empty sheet's, less that of the deepest minimum that counts, which needn't lie on the path. A height is over the sheet's middle plane, as that lies about the atom. The solid metal is fcc Ag.", "empty_sheet": {"cell": "Pt16S30", "unstrained_lattice_constant_A": 3.524, "faces_are_alike": true, "widest_straight_channel_radius_to_the_nuclei_A": 1.9, "cell_moment_muB": {"r²SCAN+rVV10": 0.0, "HSE06+rVV10": 0.0, "rev-vdW-DF2": 0.0, "RPBE": 0.0}, "highest_filled_and_lowest_empty_level_from_the_upper_vacuum_eV": {"r²SCAN+rVV10": [-6.14, -5.29], "HSE06+rVV10": [-6.33, -5.17]}, "about": "This is the lowest form that was found from starts near the plain cut. One whose atoms have hopped to other sites could be lower.", "largest_move_as_the_opening_relaxed_A": 0.17}, "free_atom_moment_muB": {"r²SCAN+rVV10": 1.0, "HSE06+rVV10": 1.0, "rev-vdW-DF2": 1.0, "RPBE": 1.0}, "energies": {"barrier_from_above_eV": {"r²SCAN+rVV10": 1.85, "HSE06+rVV10": 2.0, "rev-vdW-DF2": 1.78, "RPBE": 1.77}, "binding_energy_eV": {"r²SCAN+rVV10": 3.14, "HSE06+rVV10": 3.12, "rev-vdW-DF2": 2.59, "RPBE": 1.78}, "top_over_the_free_atom_eV": {"r²SCAN+rVV10": -1.28, "HSE06+rVV10": -1.12, "rev-vdW-DF2": -0.81, "RPBE": -0.01}, "deepest_minimum_over_the_solid_metal_eV": {"r²SCAN+rVV10": 0.03}, "top_over_the_solid_metal_eV": {"r²SCAN+rVV10": 1.88}, "deepest_minimum_over_an_adatom_on_the_perfect_sheet_eV": {"r²SCAN+rVV10": -1.75, "HSE06+rVV10": -1.92, "rev-vdW-DF2": -1.47, "RPBE": -1.26}, "top_over_an_adatom_on_the_perfect_sheet_eV": {"r²SCAN+rVV10": 0.11, "HSE06+rVV10": 0.08, "rev-vdW-DF2": 0.31, "RPBE": 0.52}}, "agreement": {"barrier_from_above": "The 4 functionals span 0.23 eV (12% of r²SCAN+rVV10's value), and agree on the sign.", "binding_energy": "The 4 functionals span 1.36 eV (43% of r²SCAN+rVV10's value), and agree on the sign.", "top_over_the_free_atom": "The 4 functionals span 1.27 eV (99% of r²SCAN+rVV10's value), and agree on the sign."}, "rates": {"about": "log₁₀ of the passages a second of an atom at the upper landing, by Arrhenius's law with an assumed, and not calculated, attempt frequency of 10¹³ per second. It leaves out getting away on the far side, and the atom's leaving by easier ways.", "at_100_C": {"r²SCAN+rVV10": -12.0, "HSE06+rVV10": -14.0, "rev-vdW-DF2": -11.0, "RPBE": -10.9, "spread_in_decades": 3.1}, "at_400_C": {"r²SCAN+rVV10": -0.9, "HSE06+rVV10": -2.0, "rev-vdW-DF2": -0.3, "RPBE": -0.3, "spread_in_decades": 1.7}}, "landing_from_above": {"height_A": 1.74, "nearest_neighbours_A": {"Pt": [2.65, 2.65, 2.66]}, "guest_hirshfeld_moment_muB": 0.03, "guest_bader_charge_e": 0.31, "largest_move_of_a_sheet_atom_A": 0.15, "cell_moment_muB": {"r²SCAN+rVV10": 1.0, "HSE06+rVV10": 1.0, "rev-vdW-DF2": 1.0, "RPBE": 1.0}, "highest_filled_and_lowest_empty_level_from_the_upper_vacuum_eV": {"r²SCAN+rVV10": [-5.34, -4.77], "HSE06+rVV10": [-5.77, -4.63]}}, "top_of_the_path": {"height_A": -1.45, "nearest_neighbours_A": {"Pt": [2.63, 2.64, 2.68]}, "guest_hirshfeld_moment_muB": 0.0, "guest_bader_charge_e": 0.28, "sheet_bonds_opened": ["Pt–S from 2.35 to 3.55 Å"], "largest_move_of_a_sheet_atom_A": 1.38, "cell_moment_muB": {"r²SCAN+rVV10": 1.0, "HSE06+rVV10": 1.0, "rev-vdW-DF2": 1.0, "RPBE": 1.0}, "highest_filled_and_lowest_empty_level_from_the_upper_vacuum_eV": {"r²SCAN+rVV10": [-5.89, -5.59], "HSE06+rVV10": [-6.14, -5.49]}, "energy_of_bending_the_sheet_alone_eV": 2.28}, "path": {"about": "From above to below, in r²SCAN+rVV10, without the finer mesh. Energies count from the landing from above, and the images' include the smearing's entropy.", "steps": [{"minimum_eV": 0.0, "height_A": 1.74, "nearest_neighbours_A": {"Pt": [2.65, 2.65, 2.66]}}, {"hop": "climbed", "top_eV": 1.62, "images_height_A": [1.74, 1.66, 1.5, 1.4, 1.14], "images_eV": [0.0, 0.15, 0.68, 1.62, 1.39], "images_cell_moment_muB": [1.0, 1.0, 1.0, 1.0, 1.0]}, {"minimum_eV": 1.39, "height_A": 1.14, "nearest_neighbours_A": {"S": [2.63, 2.66], "Pt": [2.65, 2.82, 2.85]}}, {"hop": "climbed", "top_eV": 1.85, "images_height_A": [1.14, 0.55, -0.15, -0.97, -1.45, -1.61, -1.72, -1.74], "images_eV": [1.39, 1.63, 1.81, 1.81, 1.85, 1.21, 0.17, 0.0], "images_cell_moment_muB": [1.0, 1.0, 1.0, 1.0, 1.0, 1.0, 1.0, 1.0]}, {"minimum_eV": 0.0, "height_A": -1.74, "nearest_neighbours_A": {"Pt": [2.65, 2.65, 2.66]}}], "crosses_this_far_from_the_axis_A": 0.8, "higher_paths_tops_eV": [2.18, 2.58]}, "structures": {"about": "Cartesian positions in Å, from r²SCAN+rVV10, of the guest and of 24 of the sheet's atoms about its way.", "cell": [[14.094, 0.0, 0.0], [-7.047, 12.206, 0.0], [0.0, 0.0, 16.0]], "empty": ["Pt -0.80 1.38 0.00", "Pt -2.62 4.54 0.00", "S -0.84 3.47 1.19", "S -2.58 2.47 -1.19", "Pt 2.62 -4.54 0.00", "Pt 0.80 -1.38 0.00", "S 2.58 -2.47 1.19", "S 0.84 -3.47 -1.19", "Pt 2.59 1.50 -0.08", "S 4.33 0.50 1.22", "S 2.55 -0.49 -1.29", "Pt 0.87 4.53 -0.05", "S 2.60 3.50 1.22", "S 0.85 2.45 -1.29", "Pt 4.35 -1.51 -0.05", "S -4.42 -2.55 1.22", "Pt -4.35 1.51 0.05", "S -2.55 0.49 1.29", "S -4.33 -0.50 -1.22", "S -4.38 3.56 1.29", "Pt -0.87 -4.53 0.05", "Pt -2.59 -1.50 0.08", "S -0.85 -2.45 1.29", "S -2.60 -3.50 -1.22"], "landing_from_above": ["Ag 0.89 0.52 1.74", "Pt -0.87 1.48 0.00", "Pt -2.63 4.56 0.00", "S -0.86 3.60 1.26", "S -2.64 2.51 -1.24", "Pt 2.63 -4.56 0.00", "Pt 0.84 -1.49 0.01", "S 2.69 -2.55 1.27", "S 0.86 -3.54 -1.24", "Pt 2.61 1.51 -0.04", "S 4.36 0.49 1.25", "S 2.57 -0.51 -1.25", "Pt 0.87 4.56 -0.03", "S 2.61 3.53 1.24", "S 0.84 2.48 -1.25", "Pt 4.38 -1.52 -0.03", "S -4.43 -2.56 1.23", "Pt -4.38 1.52 0.02", "S -2.58 0.50 1.25", "S -4.34 -0.50 -1.24", "S -4.39 3.56 1.27", "Pt -0.87 -4.56 0.02", "Pt -2.60 -1.50 0.05", "S -0.86 -2.49 1.25", "S -2.60 -3.51 -1.24"], "top_of_the_path": ["Ag -0.91 -0.52 -1.52", "Pt -0.83 2.13 -1.16", "Pt -2.69 4.56 -0.09", "S -0.87 3.30 0.80", "S -3.02 2.58 -1.43", "Pt 2.63 -4.56 0.06", "Pt 0.92 -1.55 0.08", "S 2.69 -2.55 1.36", "S 0.86 -3.56 -1.17", "Pt 2.72 1.49 -0.05", "S 4.35 0.46 1.34", "S 2.63 -0.55 -1.18", "Pt 0.93 4.55 -0.13", "S 2.61 3.52 1.21", "S 1.32 2.61 -1.54", "Pt 4.40 -1.55 0.07", "S -4.46 -2.59 1.35", "Pt -4.44 1.50 0.07", "S -2.73 0.47 1.33", "S -4.40 -0.53 -1.15", "S -4.39 3.57 1.26", "Pt -0.87 -4.55 0.09", "Pt -2.67 -1.53 0.16", "S -0.85 -2.48 1.33", "S -2.62 -3.53 -1.15"]}, "run_times": ["relaxation with r²SCAN+rVV10 in our DFT code (3 atoms): 8 s on 8 vCPUs (AMD EPYC).", "starting structures, relaxed by the learned potential PET-MAD-S 1.6 (46 atoms): 41 s on 4 vCPUs (AMD EPYC).", "r²SCAN+rVV10 relaxations in our DFT code, with searches for lower electronic states, 22 runs (46 to 47 atoms): 76 to 249 s each on 16 vCPUs (AMD EPYC).", "a search for resting places and paths, by the learned potential PET-MAD-S 1.6 (47 atoms): 1,091 s on 8 vCPUs (AMD EPYC).", "r²SCAN+rVV10 climbing elastic band in our DFT code, with a search for lower electronic states at its top, 5 runs (47 atoms): 614 to 1,443 s each on 16 vCPUs (AMD EPYC).", "single points in our DFT code, with searches for lower electronic states, by r²SCAN+rVV10, rev-vdW-DF2, RPBE, 4 runs (1 to 47 atoms): 57 to 1,186 s each on 16 vCPUs (AMD EPYC, Intel Xeon).", "HSE06+rVV10 single point in our DFT code, started from r²SCAN+rVV10's, with searches for lower electronic states, 4 runs (1 to 47 atoms): 14 to 42 s each on one H200.", "single points in our DFT code, with searches for lower electronic states, by r²SCAN+rVV10 (46 atoms): 176 s on 16 vCPUs (AMD EPYC).", "r²SCAN+rVV10 relaxation of the solid metal in our DFT code (1 atoms): 18 s on 8 vCPUs (AMD EPYC)."]}